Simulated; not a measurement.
{"property": "how strain changes a hop's barrier", "host": "zinc-blende ZnSe", "formula": "ZnSe", "defect": "an interstitial P", "symbol": "P_i", "method": "Plane-wave PAW DFT, in a supercell of 256 sites with one k-point away from Γ, Gaussian smearing of 0.01 eV and no symmetry, at 0 K and without vibrations, dispersion or spin–orbit coupling. The starts are the lowest form and the highest saddle of the lowest path for long-range travel that a search with elastic bands had found in r²SCAN, without strain and with an older build. r²SCAN relaxed the atoms to 0.005 eV/Å without strain, and to 0.01 at each strain of the series. The saddle, to twice those forces, came from a minimum-mode search that tested its curvature and order once but not its ends, and was mostly followed by relaxations across that mode and our own Newton steps along it. HSE06 and PBEsol each moved the atoms again, without strain. Each method has its own lattice and elastic constants, and its cutoff's middle is 450 eV in r²SCAN, 390 eV in HSE06 and 390 eV in PBEsol. Each relaxed cell was searched for lower electronic states, with an open shell's net spin held. A strained one starts from the unstrained structure and magnetic order, so another form may come lower under strain. Dipoles come from the stress less the perfect supercell's, averaged over the defect's own symmetry. Charged formation energies have Kumagai and Oba's correction, with r²SCAN's static permittivity and its slope in the strain. Their dipoles take the band edge's own slope, in place of the program's estimated offset. A barrier is a plain difference of energies.", "known_error": "This kind missed its check against measurements. The main methods missed five measured migration volumes, all small, by 93% of their mean size on average. Only one was in a host with a gap, germanium, where r²SCAN has the right sign but over twice the size. No saddle's anisotropy was checked. A migration volume can depend on the supercell's size, mostly in oxides and Ge. In r²SCAN a larger supercell changed 13 of 77 migration volumes by over 10% and 0.5 Å³, with a median of 19% among those. Ten of them were among the 32 in oxides, and two among the five in Ge.", "definitions": "Strain and stress are positive in tension. The conventional cell's a lies along x and its b in the plane of x and y, and tensors are listed as xx, yy, zz, yz, xz and xy. The elastic dipole is minus the formation energy's slope in the strain, with the atoms' chemical potentials fixed. The relaxation volume is that energy's slope in the pressure, where 1 Å³ is 6.24 meV/GPa. It's the crystal's change of volume at a fixed number of sites. An atom's listed neighbours are only its nearest, and may leave out bonds that are over about a tenth longer. A charged defect's values depend on where its electrons go, and have the Fermi level tied to the valence band's top unless they name the conduction band. Where a strain splits either edge, dipoles and slopes take its mean. The barrier is the saddle's energy over the lowest form's, which needn't lie beside it, and leaves out the defect's formation. The migration dipole is the saddle's less the mean over the lowest form's orientations, and a positive migration volume means that pressure raises the barrier. Under biaxial strain the crystal is a film on the named plane with a free face, and under uniaxial stress a bar along the named direction with free sides, both by linear elasticity. Planes or directions that are alike in r²SCAN are listed apart where another method tells them apart. They may be alike only by chance. Otherwise that method's state has less symmetry, or a slight distortion was averaged away in r²SCAN, and then which of them is singled out is arbitrary. Slopes are for the printed orientation under each equivalent plane or direction. The series takes at each sign the one that lowers the energy most, as if the defect could turn, and does so for the form and the saddle separately, so it gives the easiest copy of this hop, which needn't be enough for long-range travel. The barrier's slopes hold only while a strain splits the lowest form's orientations by less than kT.", "notes": ["This charge needn't be the stable one at a given Fermi level.", "In r²SCAN the search for lower electronic states lowered the saddle by 0.14 eV, and the values are for that lower state."], "host_crystal": {"space_group": "F-43m", "a_b_c_Å": {"r²SCAN": [5.667, 5.667, 5.667], "HSE06": [5.701, 5.701, 5.701], "PBEsol": [5.634, 5.634, 5.634]}, "volume_per_atom_Å3": {"r²SCAN": 22.74, "HSE06": 23.16, "PBEsol": 22.35}, "bulk_modulus_GPa": {"r²SCAN": 65, "HSE06": 62, "PBEsol": 65}, "elastic_constants_in_r²SCAN_GPa": {"C11": 90, "C12": 53, "C44": 41}, "band_gap_eV": {"r²SCAN": 1.88, "HSE06": 2.34, "PBEsol": 1.24}, "gap_under_pressure_meV_per_GPa": {"r²SCAN": 65.6, "HSE06": 72.1, "PBEsol": 60.9}}, "lowest_form": {"charge": 1, "net_spin_μB": 0, "structure_in_r²SCAN": {"point_group_within_0.04_Å": "m", "in_words": "One P lies between the sites, with 1 Zn at 2.24 Å and 2 Se at 2.34 Å. One Zn has 1 P at 2.24 Å and 2 Se at 2.32 to 2.39 Å, and lies 1.01 Å from a site of Zn, which in the perfect crystal has 4 neighbours at a mean 2.45 Å. The host's other largest moves are Se by 0.56 Å, Se by 0.33 Å and Se by 0.33 Å.", "nearest_atoms_Å": ["Zn -0.28 -0.28 1.04", "P 0.28 0.28 -1.04", "Se -1.86 -1.86 1.70", "Se 1.10 -1.81 -1.71", "Se -1.81 1.10 -1.71", "Se 1.28 1.28 1.93"]}, "Bader_charges_and_volumes_in_r²SCAN": "P -0.03 e and 20.9 Å³; Zn +0.73 e and 16.6 Å³; the perfect host's Se -0.84 e and 30.9 Å³; the perfect host's Zn +0.84 e and 14.6 Å³", "elastic_dipole_eV": {"r²SCAN": [9.0, 9.0, 16.7, 0.4, 0.4, 1.9], "HSE06": [8.4, 8.4, 16.1, 0.4, 0.4, 2.0], "PBEsol": [8.4, 8.4, 15.6, 0.2, 0.2, 1.6]}, "relaxation_volume_Å3": {"r²SCAN": 28.4, "HSE06": 28.2, "PBEsol": 26.6}, "relaxation_volume_with_the_Fermi_level_at_the_conduction_band_Å3": {"r²SCAN": 38.9, "HSE06": 39.7, "PBEsol": 36.3}}, "saddle": {"charge": 1, "net_spin_μB": 2, "structure_in_r²SCAN": {"point_group_within_0.04_Å": "m", "in_words": "One P lies between the sites, with 1 Se at 2.16 Å and 1 Zn at 2.37 Å. One Se has 1 P at 2.16 Å and 1 Zn at 2.51 Å, and lies 1.01 Å from a site of Se, which in the perfect crystal has 4 neighbours at a mean 2.45 Å. The host's other largest moves are Zn by 0.56 Å and Zn by 0.49 Å. The largest moments, in μB, are 0.96 on P, 0.33 on Se and 0.11 on Zn.", "nearest_atoms_Å": ["P -0.76 -0.76 -0.03", "Se 0.76 0.76 0.03", "Zn -1.66 -1.66 -2.02", "Zn 1.80 1.80 -2.01"]}, "Bader_charges_and_volumes_in_r²SCAN": "P -0.10 e and 23.1 Å³; Se -0.51 e and 27.6 Å³", "elastic_dipole_eV": {"r²SCAN": [11.4, 11.4, 11.4, 1.0, 1.0, 4.0], "HSE06": [11.0, 11.0, 10.9, 1.6, 1.6, 3.6], "PBEsol": [10.0, 10.0, 10.4, -0.5, -0.5, 3.5]}, "relaxation_volume_Å3": {"r²SCAN": 28.0, "HSE06": 28.3, "PBEsol": 25.0}, "relaxation_volume_with_the_Fermi_level_at_the_conduction_band_Å3": {"r²SCAN": 38.6, "HSE06": 39.8, "PBEsol": 34.7}}, "hop": {"largest_moves_between_its_ends": "P by (0.1, -2.0, -0.4) Å, Se by (-1.1, -0.4, -0.1) Å and Zn by (0.1, 0.1, -0.9) Å", "barrier_eV": {"r²SCAN": 0.51, "HSE06": 0.61, "PBEsol": 0.56}, "migration_dipole_eV": {"r²SCAN": [-0.1, -0.1, -0.1, 1.0, 1.0, 4.0], "HSE06": [0.1, 0.1, 0.0, 1.6, 1.6, 3.6], "PBEsol": [-0.8, -0.8, -0.4, -0.5, -0.5, 3.5]}, "migration_volume_Å3": {"r²SCAN": -0.3, "HSE06": 0.1, "PBEsol": -1.6}, "slopes_of_the_barrier": {"meV_per_%_of_biaxial_strain": {"(0 0 1)": {"r²SCAN": 1, "HSE06": -1, "PBEsol": 10}, "(0 1 0), (1 0 0)": {"r²SCAN": 1, "HSE06": 0, "PBEsol": 3}}, "meV_per_%_of_strain_under_uniaxial_stress": {"[1 1 0]": {"r²SCAN": -39, "HSE06": -36, "PBEsol": -29}, "[1 -1 0]": {"r²SCAN": 40, "HSE06": 35, "PBEsol": 40}, "[1 0 -1], [0 1 -1]": {"r²SCAN": 11, "HSE06": 16, "PBEsol": -4}, "[0 1 1], [1 0 1]": {"r²SCAN": -10, "HSE06": -15, "PBEsol": 7}}}, "classical_rates_with_an_assumed_prefactor_of_1e13_per_s": {"at_400_°C": {"log10_of_hops_per_s": {"r²SCAN": 9.2, "HSE06": 8.5, "PBEsol": 8.8}, "factor_at_1_GPa_of_pressure": {"r²SCAN": 1.0, "HSE06": 0.99, "PBEsol": 1.2}, "range_of_the_methods_in_decades": 0.7}}}, "agreement_of_the_methods": "Each of the defect's volumes and slopes has 3 methods. Of the 10 that aren't close to zero, they differ on the sign of 4 (the migration volume, the biaxial slope for the barrier on (0 0 1), the uniaxial slope for the barrier on [1 0 -1] and the uniaxial slope for the barrier on [0 1 1]), and their range is a median 19% of the largest size.", "series_in_r²SCAN": {"hydrostatic_pressure": {"volume_change_%": [-1.5, 0.0, 1.5], "pressure_GPa": [1.01, 0.0, -0.94], "lowest_form": {"mean_distance_from_P_to_its_1_nearest_Zn_Å": [2.233, 2.237, 2.241]}, "saddle": {"mean_distance_from_P_to_its_1_nearest_Se_Å": [2.161, 2.162, 2.163]}, "barrier_eV": [0.51, 0.512, 0.514]}, "biaxial_strain_on_(0 0 1)_unless_another_is_named": {"strain_%": [-2.0, -1.0, 0.0, 1.0, 2.0], "stress_GPa": [-1.73, -0.84, 0.0, 0.78, 1.52], "volume_change_per_unit_strain": 0.83, "lowest_form": {"plane": ["(0 0 1)", "(0 0 1)", null, "(0 1 0)", "(0 1 0)"], "mean_distance_from_P_to_its_1_nearest_Zn_Å": [2.239, 2.238, 2.237, 2.241, 2.243]}, "saddle": {"plane": ["(0 0 1)", "(0 0 1)", null, "(0 1 0)", "(0 1 0)"], "mean_distance_from_P_to_its_1_nearest_Se_Å": [2.161, 2.161, 2.162, 2.163, 2.164]}, "barrier_eV": [0.737, 0.623, 0.512, 0.567, 0.62]}, "uniaxial_stress_along_[1 1 0]_unless_another_is_named": {"strain_%": [-1.0, 0.0, 1.0], "stress_GPa": [-0.83, 0.0, 0.8], "volume_change_per_unit_strain": 0.42, "lowest_form": {"direction": ["[1 -1 0]", null, "[0 1 1]"], "mean_distance_from_P_to_its_1_nearest_Zn_Å": [2.238, 2.237, 2.239]}, "saddle": {"direction": ["[1 -1 0]", null, "[1 1 0]"], "mean_distance_from_P_to_its_1_nearest_Se_Å": [2.163, 2.162, 2.164]}, "barrier_eV": [0.547, 0.512, 0.508]}}, "run_times": ["r²SCAN relaxation and search for lower states of the perfect supercell, in the DFT code (256 atoms): 343 s on 32 vCPUs (Intel Xeon).", "r²SCAN relaxation and search for lower states, in the DFT code (257 atoms): 553 s on 32 vCPUs (Intel Xeon 6975P-C).", "r²SCAN relaxations and searches for lower states under strain of the perfect supercell, in the DFT code, 6 runs (256 atoms): 743 to 1,732 s each on 32 vCPUs (AMD EPYC 9755, Intel Xeon 6975P-C).", "r²SCAN relaxations and searches for lower states under strain, in the DFT code (257 atoms): 4,695 s on 32 vCPUs (Intel Xeon 6975P-C).", "r²SCAN saddle search and search for lower states, in the DFT code (257 atoms): 16,700 s on 32 vCPUs (AMD EPYC 9755).", "r²SCAN saddle searches and searches for lower states under strain, in the DFT code (257 atoms): 10,215 s on 32 vCPUs (AMD EPYC 9755).", "HSE06 relaxation and search for lower states of the perfect supercell, in the DFT code (256 atoms): 89 s on one H100.", "HSE06 relaxation and search for lower states, in the DFT code (257 atoms): 122 s on one H100.", "HSE06 saddle search and search for lower states, in the DFT code (257 atoms): 109 s on one H100.", "PBEsol relaxation and search for lower states of the perfect supercell, in the DFT code (256 atoms): 365 s on 32 vCPUs (AMD EPYC 9755).", "PBEsol relaxation and search for lower states, in the DFT code (257 atoms): 416 s on 32 vCPUs (AMD EPYC 9755).", "PBEsol saddle search and search for lower states, in the DFT code (257 atoms): 599 s on 32 vCPUs (Intel Xeon 6975P-C)."]}